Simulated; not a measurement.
{"formula": "Nb2Mn3Ni", "space_group": "P6_3/mmc", "property": "Bader charges", "method": {"name": "r²SCAN, with Bader's analysis of the density", "program": "our DFT code", "known_error": "In our tests on over 100 crystals, our DFT code's and VASP's mean charges of an element differed by 0.01 e in the median, and by about 0.3 e at most, in perchlorates, where our DFT code's match a calculation with all the electrons."}, "notes": ["A Bader charge is not an oxidation state: in a salt it's usually smaller, and in an alloy it also counts how the atoms share the space.", "Our own script averages the atoms' charges, and gives any maximum of the density on a bond between two like atoms of a non-metal or metalloid to those atoms.", "Electrons between the atoms, as in an electride, count as an atom's unless the density has a maximum there.", "The remaining notes are on the crystal's structure and ground state.", "r²SCAN can give a metal moments that are too large, or that the real one lacks, and can choose the wrong order."], "caution": "The crystal's structure or ground state is in some doubt; see the notes after the results.", "structure": {"cell": {"a": 4.987, "c": 7.927}, "sites": [["Nb", "4f", "1/3", "2/3", 0.0658], ["Mn", "6h", 0.8293, 0.6586, 0.25], ["Ni", "2a", 0, 0, 0]], "relaxed_in": "r²SCAN", "starting_structure": "a calculated one from the Alexandria database"}, "values": {"mean_charges_e": {"Nb": 0.67, "Mn": -0.14, "Ni": -0.93}, "mean_basin_volumes_Å3": {"Nb": 15.9, "Mn": 13.0, "Ni": 14.5}}, "ground_state": {"method": "r²SCAN", "program": "our DFT code", "energy_above_hull_meV_per_atom": 31, "magnetic_order": "antiferromagnetic"}, "notes_on_the_results": {"notes": ["The remaining notes are on the crystal's structure and ground state.", "In its magnetic order, a distortion strains the crystal by up to 1.3% and shifts atoms by up to 0.08 Å, which is averaged out in the structure that is given."]}, "run_times": {"this_property": ["Our DFT code, r²SCAN single point with Bader charges (24 atoms, 350 k-points, spin-polarised): 1.9 min on 16 vCPUs (AMD EPYC)."]}}